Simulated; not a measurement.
{"formula": "Nd6TcO12", "space_group": "R-3", "property": "relaxed structure and formation energy", "method": {"name": "r²SCAN", "program": "our DFT code", "known_error": "On compounds of trivalent lanthanides with 4f in the core in our tests, it missed measured volumes by 1.5% and five formation enthalpies by 0.1 eV per atom on average. Its competing phases and elements may have used any of our builds. Put on one zero, their energies agreed within 0.13 meV per atom in nine of ten, but about one magnetic run in fifty ended in another state."}, "notes": ["A learned potential took the relaxation's first steps, and DFT finished it. No distortion of lower symmetry was looked for, except any that an order of spins or orbitals brings, so the crystal may be unstable against one.", "The hull is built from a list of measured and predicted phases of these elements, in the same method. Most of those were relaxed by a learned potential and then loosely by DFT, which in a few left the potential's cell as it was.", "The density takes Tc's mass number as 98.", "A label such as O1 counts that element's sites, in the structure's order.", "The formation energy is relative to double hcp Nd, hcp Tc and O₂ molecules.", "Our list of phases has no other structure of this formula, so none was compared.", "Nd is calculated as trivalent, with its 4f electrons held in the core, so their moment and levels are left out. Its PAW file is pslibrary's, regenerated with an added f projector that was set by agreement with VASP.", "Holding 4f in the core leaves false steps in formation energy from one lanthanide to the next. In our tests against measurement, and relative to La₂O₃, the sesquioxides in plain r²SCAN are bound too weakly by 0.4 eV for each Pr, 0.25 for Nd and 0.1 for Sm, and too strongly by up to 0.1 for Tb to Er and 0.2 for Tm. Gd's and Lu's, with 4f in the valence, are 0.15 and 0.2 too weak on that scale. The steps are smaller in alloys. The energy above the hull mostly cancels these steps. A frozen 4f shell overstates the lanthanides' contraction. In our r²SCAN tests against measured cells, insulators' volumes were typically 2% too large with Pr or Nd and 1 to 2% too small with Dy to Tm, against 0.5% too large with Y, La or Lu.", "Technetium has no stable isotope, so this crystal is radioactive.", "r²SCAN can choose the wrong magnetic order, or give one to a crystal that really has none."], "caution": "Some of these results are doubtful; see the notes after them.", "values": {"formation_energy_eV_per_atom": -3.217, "energy_above_hull_meV_per_atom": 0, "band_gap_eV": 0.36, "gap_is_direct": true, "least_direct_gap_eV": 0.36, "density_g_per_cm3": 6.67, "volume_Å3_per_atom": 15.15, "magnetic_order_without_4f_moments": "ferromagnetic", "kind_of_order_is_decided_in_this_method": false, "net_moment_without_4f_moments_μB_per_formula_unit": 1.0, "dimensions_of_bonding": 3, "is_polar": false, "nearest_neighbours_Å": {"Tc–O": 1.95, "Nd–O": 2.29}, "neighbours": {"Nd": "7 O at 2.29 to 2.71 Å", "Tc": "6 O at 1.95 Å [TcO₆ octahedron, angles 86 to 94°]", "O1": "4 Nd at 2.29 to 2.37 Å", "O2": "1 Tc at 1.95 Å and 3 Nd (1 at 2.52, 1 at 2.54 and 1 at 2.71 Å)"}, "shortest_distances_of_other_pairs_Å": {"Nd–Tc": 3.69, "Nd–Nd": 3.71}, "lowest_mixture_of_other_formulas": [{"formula": "Nd3TcO7", "space_group": "Cmcm", "share_of_atoms": 0.579, "formation_energy_eV_per_atom": -3.054, "structure_is_by_analogy": true}, {"formula": "Nd2O3", "space_group": "Ia-3", "share_of_atoms": 0.263, "formation_energy_eV_per_atom": -3.616, "structure_is_from": "the Materials Project"}, {"formula": "Nd2O2(O2)", "space_group": "C2/m", "share_of_atoms": 0.158, "formation_energy_eV_per_atom": -3.077, "structure_is_from": "the Materials Project"}], "energy_above_that_mixture_meV_per_atom": -11}, "structure": {"cell": {"a": 10.127, "c": 9.722}, "sites": [["Nd", "18f", 0.0471, 0.2574, 0.6457], ["Tc", "3a", 0, 0, 0], ["O", "18f", 0.0375, 0.2263, 0.4035], ["O", "18f", 0.0408, 0.1789, 0.8932]], "relaxed_in": "r²SCAN", "before_relaxation": {"source": "a calculated one from the Alexandria database", "space_group": "R-3", "cell": {"a": 10.178, "c": 9.784}, "sites": [["Nd", "18f", 0.0462, 0.257, 0.6451], ["Tc", "3a", 0, 0, 0], ["O", "18f", 0.0369, 0.2259, 0.4033], ["O", "18f", 0.0395, 0.1798, 0.8919]]}}, "notes_on_the_results": {"notes": ["Through its 7 O, Nd shares edges with 8 Nd and 1 Tc, and corners with 2 Nd and 1 Tc. Through its 6 O, Tc shares edges with 6 Nd, and corners with 6 Nd.", "The relaxed crystal is itself among the listed phases, one from Alexandria.", "The magnetic order is undecided, since the lowest states are too close to rank with confidence.", "The band gap is direct, at the zone-boundary point k = (0.5, 0, 0.5). Both edges of the gap belong to the majority spin. The valence bands are as high at a point near k = (0, 0, 0.3), to within 0.01 eV. Here k is in the reciprocal axes of the conventional cell.", "Without a U, the gap in r²SCAN of a compound with moments on an open d shell can be several times too narrow."]}, "run_times": {"relaxation_and_ground_state": ["The learned potential PET-OMat, first guess at the structure, which DFT may not use (19 atoms): 8 s on 4 vCPUs (Intel Xeon).", "Our DFT code, r²SCAN single point, 4 runs (19 atoms): from 14 s (54 k-points, light settings) to 40 s (54 k-points, spin-polarised) on 4 vCPUs (Intel Xeon), summing to 99 s.", "Our DFT code, r²SCAN single point, 6 runs (spin-polarised): from 15 s (19 atoms, 162 k-points) to 2.6 min (38 atoms, 80 k-points) on 16 vCPUs (Intel Xeon), summing to 5.6 min.", "Our DFT code, r²SCAN relaxation (19 atoms, 81 k-points, spin-polarised, 6 steps): 21 s on 16 vCPUs (Intel Xeon).", "Our DFT code, r²SCAN single point with band energies, 2 runs (19 atoms, 160 k-points, spin-polarised): 20 s (bands at 33 k-points) and 25 s (bands at 80 k-points) on 16 vCPUs (Intel Xeon).", "Together these used 1.9 vCPU-hours."]}}